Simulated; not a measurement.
{"formula": "K3NdTb2Te6", "space_group": "C2/m", "property": "refractive index and optical absorption", "method": {"name": "r²SCAN+rVV10 by independent particles, moved to HSE06's gap, without excitons, local fields, phonons or spin–orbit coupling", "program": "our DFT code", "known_error": "We have no test with 4f electrons held in the core, and in our tests on 54 other crystals with direct gaps over 1.2 eV, it missed the refractive index measured below the gap by 3% on average."}, "notes": ["If p, d or f levels of Te form a band edge, spin–orbit coupling mixes them, which can brighten a weak or forbidden transition, though not one that parity forbids, and can shrink the spread between polarisations. The 4f electrons of Nd and Tb are held in the core, so every transition from or to them is missing, and the real crystal can absorb light below these onsets.", "The onsets share the error of HSE06's gap. In our tests on six semiconductors with 4f electrons in the core, HSE06's gap was narrower than the measured one, mostly an edge of absorption, by 0.35 eV on average and by up to 0.6.", "Coordinates of k are in the reciprocal axes of the conventional cell.", "The remaining notes are on the crystal's structure and ground state.", "Nd and Tb are calculated as trivalent, with their 4f electrons held in the core, so those moments and levels are left out. Their PAW files are pslibrary's, regenerated with an added f projector that was set by agreement with VASP.", "The gap in r²SCAN+rVV10 is typically 20 to 30% too narrow, by our tests.", "With spin–orbit coupling a gap in r²SCAN+rVV10 is usually too narrow, so it needn't be nearer the real one than the gap without.", "The ground state's values with spin–orbit coupling are our DFT code's without it, plus the changes that VASP finds in r²SCAN, since our DFT code can't add it with our PAW files that hold 4f electrons in the core."], "caution": "Some of these results are doubtful; see the notes after them.", "structure": {"cell": {"a": 7.807, "b": 13.522, "c": 8.513, "beta": 107.81}, "sites": [["K", "2a", 0, 0, 0], ["K", "4g", 0, 0.3356, 0], ["Nd", "2d", 0, 0.5, 0.5], ["Tb", "4h", 0, 0.167, 0.5], ["Te", "4i", 0.2312, 0, 0.7138], ["Te", "8j", 0.2416, 0.33, 0.7146]], "relaxed_in": "r²SCAN+rVV10", "starting_structure": "a calculated one from the Alexandria database"}, "values": {"refractive_index_at_long_wavelengths": 2.5, "electronic_permittivity": 6.27, "refractive_index_at_589_nm": 2.82, "refractive_index_at_589_nm_by_polarisation": {"perpendicular to the ab plane": 2.59, "along b": 2.93, "along a": 2.93}, "birefringence_at_long_wavelengths": 0.181, "birefringence_at_589_nm": 0.333, "abbe_number": null, "onset_of_direct_absorption_at_1_per_μm_eV": 2.76, "onset_above_band_gap_eV": 0.88, "onset_of_direct_absorption_at_10_per_μm_eV": 2.87, "direct_absorption_at_589_nm_per_μm": 0, "efficiency_of_an_ideal_solar_cell_0.5_μm_thick_by_direct_absorption_percent": 5.0}, "ground_state": {"method": "r²SCAN+rVV10", "program": "our DFT code", "energy_above_hull_meV_per_atom": 1, "magnetic_order_without_4f_moments": "none"}, "notes_on_the_results": {"notes": ["Every transition is moved up by 0.40 eV, which makes the least direct gap 2.52 eV, as in HSE06. The band gap in HSE06 is 1.88 eV, and without phonons nothing is absorbed between the two.", "The transition across r²SCAN+rVV10's least direct gap, at a point near k = (0, 0.84, 0), is forbidden or nearly so: its Kane energy 2|p|²/m is under 0.01 eV. The first transition at that point whose mean Kane energy is 1 eV or more lies 0.44 eV higher.", "Some polarisation reaches 1 per μm at 2.76 eV, and at 2.87 eV all of them do, a spread of 0.11 eV. The first polarisation lies along a and the last perpendicular to the ab plane, 89° apart.", "Up to 10 eV, the mean ε₂, smoothed by 0.1 eV, has peaks of 12 at 3.1 eV and 9.4 at 5.3 eV.", "The mean index rises by 0.4144 from 656 to 486 nm, for an Abbe number of 4.4, which doesn't count, since the crystal absorbs at or near those wavelengths.", "Sunlight (AM1.5G) offers 17.5 mA/cm² above the band gap of 1.88 eV, of which a film 500 nm thick on a mirror, with no reflection at its front, absorbs 3.5 by direct transitions. With only the radiative loss of a perfect absorber with that gap, a film's efficiency would be 5.0%. With so indirect a gap a real film also absorbs with a phonon's help, as silicon does, and could be far more efficient.", "Spin–orbit coupling, which is left out, narrows the least direct gap by an estimated 0.13 eV, and may move the onsets by as much.", "The remaining notes are on the crystal's structure and ground state.", "The ground state's band edges weren't searched for again with spin–orbit coupling, so its gap with that may be too wide."]}, "run_times": {"this_property": ["Our DFT code, HSE06 single point with band energies (12 atoms, 3×3×3 k-mesh, bands at 8 k-points): 8.2 min on 16 vCPUs (Intel Xeon).", "Our DFT code, r²SCAN+rVV10 single point with independent-particle optics (12 atoms, 36 k-points, 166 bands, k·p interpolation between the k-points): 82 s on 4 vCPUs (Intel Xeon).", "Our DFT code, r²SCAN+rVV10 single point with independent-particle optics (12 atoms, 36 k-points, 1 k-point for the optics, 40 empty bands): 40 s on 4 vCPUs (Intel Xeon).", "Together these used 2.3 vCPU-hours."]}}